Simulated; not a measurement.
{"material": "ZnSe/GaAs on GaAs(110)", "family": "junctions between semiconductors of different families", "design": {"substrate": "GaAs", "face": "110", "first": "ZnSe", "second": "GaAs"}, "junction": "ZnSe/GaAs on GaAs(110)", "substrate": "GaAs", "face": "110", "method": "VASP. Each layer is strained to the substrate's lattice and relaxed in r²SCAN+rVV10. Its band edges are HSE06's, plus the shift that spin–orbit coupling gives the valence edge in r²SCAN. A superlattice of the two, relaxed in r²SCAN, lines them up. An alloy's conduction edge is the centre of its lowest unfolded valley.", "check_against_measurements": {"summary": "Against 14 measured junctions between families, the barrier for holes missed by 0.38 eV on average and by up to 0.75. Ten have germanium or its tin alloy as one side, six of them from one laboratory, and all ten steps came out too large in size. Only two join a III–V to a II–VI, and both came out about 0.2 eV too small. The other two, with silicon and copper chloride, came out 0.6 eV too small, and silicon-rich layers were left out of these rules after that was seen. Ten were measured on (001), where the offset depends on the interface's make-up, and all were calculated on (110). Barriers for electrons missed by 0.34 on average, their changes were no better than predicting none, and the gaps weren't scored.", "properties": {"barrier for holes": {"bar": "missed, with values 0.38 eV off on average against a bar of 0.34, though its error in a change is 0.17 where predicting no change has 0.49", "least_change_taken_as_resolved": "0.65 eV"}}, "failed": {"barrier for electrons": "an error in a change of 0.34 eV, against a bar of 0.17 and 0.33 for predicting no change"}}, "limits": "The atoms are at rest and the interfaces abrupt. Each layer is taken as coherent and uniform, whether or not it could be grown so. This method's gaps are mostly too small, by up to about 0.3 eV in cubic III–V compounds, 0.5 in cubic II–VI ones and 0.9 in ZnO, so it can close a narrow gap that is really open. Real interfaces between families mix and dope each other, which is left out.", "definition": "A barrier is the step in energy that a carrier meets in passing from the first layer into the second, as the mean of the superlattice's two interfaces. For electrons it is the second layer's conduction edge less the first's, and for holes the first layer's valence edge less the second's.", "barriers_eV": {"HSE06": {"electrons": -0.057, "holes": -0.971}, "HSE06 with spin–orbit coupling": {"electrons": -0.057, "holes": -0.956}}, "alignment_as_calculated": "of type I, with both carriers in the second layer, though its smaller barrier is near enough to zero for the method's error to change the type", "first_layer": {"material": "ZnSe", "cell": "four atoms", "unstrained_a_by_Vegards_law_A": 5.647, "mean_strain_in_plane_percent": 0.07, "strain_along_growth_axis_percent": -0.04, "mean_tensile_stress_in_plane_GPa": 0.1, "mean_bond_lengths_A": {"Zn–Se": 2.446}, "band_gap_eV": {"HSE06": 2.44, "HSE06 with spin–orbit coupling": 2.318}, "HSE06_valleys_above_conduction_edge_eV": {"Γ": [-0.0], "L": [1.22, 1.22, 1.23, 1.23], "X": [1.39, 1.39, 1.39], "Δ": [1.51, 1.51, 1.51]}, "r2SCAN_splitting_of_top_two_valence_bands_eV": 0.003, "structure_before_relaxing": {"cell_A": [[3.996, 0.0, 0.0], [0.0, 5.651, 0.0], [0.0, 0.0, 3.991]], "symbols": ["Zn", "Se", "Zn", "Se"], "positions_A": [[0.0, 0.0, 0.998], [0.0, 1.413, 2.994], [1.998, 2.826, 2.994], [1.998, 4.238, 0.998]]}, "structure_after_relaxing": {"cell_A": [[3.996, 0.0, 0.0], [0.0, 5.651, 0.0], [0.0, 0.0, 3.991]], "symbols": ["Zn", "Se", "Zn", "Se"], "positions_A": [[0.0, 0.0, 0.998], [0.0, 1.413, 2.994], [1.998, 2.826, 2.994], [1.998, 4.238, 0.998]]}}, "second_layer": {"material": "GaAs", "cell": "four atoms", "unstrained_a_by_Vegards_law_A": 5.651, "mean_strain_in_plane_percent": 0.0, "strain_along_growth_axis_percent": -0.0, "mean_tensile_stress_in_plane_GPa": -0.0, "mean_bond_lengths_A": {"Ga–As": 2.447}, "band_gap_eV": {"HSE06": 1.412, "HSE06 with spin–orbit coupling": 1.304}, "HSE06_valleys_above_conduction_edge_eV": {"Γ": [-0.0], "L": [0.35, 0.35, 0.35, 0.35], "Δ": [0.62, 0.62, 0.62], "X": [0.65, 0.65, 0.65]}, "r2SCAN_splitting_of_top_two_valence_bands_eV": 0.0, "structure_before_relaxing": {"cell_A": [[3.996, 0.0, 0.0], [0.0, 5.651, 0.0], [0.0, 0.0, 3.996]], "symbols": ["Ga", "As", "Ga", "As"], "positions_A": [[0.0, 0.0, 0.999], [0.0, 1.413, 2.997], [1.998, 2.826, 2.997], [1.998, 4.238, 0.999]]}, "structure_after_relaxing": {"cell_A": [[3.996, 0.0, 0.0], [0.0, 5.651, 0.0], [0.0, 0.0, 3.996]], "symbols": ["Ga", "As", "Ga", "As"], "positions_A": [[0.0, 0.0, 0.999], [0.0, 1.413, 2.997], [1.998, 2.826, 2.997], [1.998, 4.238, 0.999]]}}, "superlattice_before_relaxing": {"cell_A": [[3.996, 0.0, 0.0], [0.0, 5.651, 0.0], [0.0, 0.0, 31.949]], "symbols": ["Zn", "Se", "Zn", "Se", "Zn", "Se", "Zn", "Se", "Zn", "Se", "Zn", "Se", "Zn", "Se", "Zn", "Se", "Ga", "As", "Ga", "As", "Ga", "As", "Ga", "As", "Ga", "As", "Ga", "As", "Ga", "As", "Ga", "As"], "positions_A": [[0.0, 0.0, 0.998], [0.0, 1.413, 2.994], [1.998, 2.826, 2.994], [1.998, 4.238, 0.998], [0.0, 0.0, 4.989], [0.0, 1.413, 6.985], [1.998, 2.826, 6.985], [1.998, 4.238, 4.989], [0.0, 0.0, 8.981], [0.0, 1.413, 10.976], [1.998, 2.826, 10.976], [1.998, 4.238, 8.981], [0.0, 0.0, 12.972], [0.0, 1.413, 14.968], [1.998, 2.826, 14.968], [1.998, 4.238, 12.972], [0.0, 0.0, 16.964], [0.0, 1.413, 18.962], [1.998, 2.826, 18.962], [1.998, 4.238, 16.964], [0.0, 0.0, 20.96], [0.0, 1.413, 22.958], [1.998, 2.826, 22.958], [1.998, 4.238, 20.96], [0.0, 0.0, 24.956], [0.0, 1.413, 26.954], [1.998, 2.826, 26.954], [1.998, 4.238, 24.956], [0.0, 0.0, 28.952], [0.0, 1.413, 30.95], [1.998, 2.826, 30.95], [1.998, 4.238, 28.952]]}, "superlattice_after_relaxing": {"cell_A": [[3.996, 0.0, 0.0], [0.0, 5.651, 0.0], [0.0, 0.0, 31.949]], "symbols": ["Zn", "Se", "Zn", "Se", "Zn", "Se", "Zn", "Se", "Zn", "Se", "Zn", "Se", "Zn", "Se", "Zn", "Se", "Ga", "As", "Ga", "As", "Ga", "As", "Ga", "As", "Ga", "As", "Ga", "As", "Ga", "As", "Ga", "As"], "positions_A": [[-0.0, -0.002, 0.949], [-0.0, 1.344, 3.002], [1.998, 2.753, 2.993], [1.998, 4.193, 1.0], [-0.0, -0.059, 4.996], [0.0, 1.358, 6.991], [1.998, 2.771, 6.984], [1.998, 4.179, 4.982], [0.0, -0.054, 8.987], [0.0, 1.354, 10.988], [1.998, 2.767, 10.974], [1.998, 4.184, 8.979], [0.0, -0.071, 12.976], [0.0, 1.369, 14.967], [1.998, 2.824, 15.016], [1.998, 4.171, 12.966], [0.0, -0.008, 17.033], [-0.0, 1.488, 18.961], [1.998, 2.9, 18.964], [1.998, 4.265, 16.948], [-0.0, 0.062, 20.955], [-0.0, 1.475, 22.952], [1.998, 2.886, 22.96], [1.998, 4.301, 20.966], [-0.0, 0.06, 24.948], [-0.0, 1.475, 26.943], [1.998, 2.887, 26.955], [1.998, 4.3, 24.957], [-0.0, 0.074, 28.946], [0.0, 1.438, 30.965], [1.998, 2.817, 30.88], [1.998, 4.312, 28.951]]}, "run_times": ["r²SCAN+rVV10 relaxation of a strained layer in VASP, 2 runs (4 atoms): 31 to 47 s each on 16 vCPUs (AMD EPYC).", "r²SCAN and HSE06 levels of a strained layer in VASP, 2 runs (4 atoms): 118 to 163 s each on 16 vCPUs (AMD EPYC).", "r²SCAN levels of a strained layer, without and with spin–orbit coupling, in VASP, 2 runs (4 atoms): 30 to 51 s each on 16 vCPUs (AMD EPYC).", "r²SCAN relaxation of the superlattice in VASP (32 atoms): 662 s on 16 vCPUs (Intel Xeon)."]}